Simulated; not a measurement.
{"property": "adsorption energy", "adsorbate": "RuCp2", "adsorbate_name": "bis(cyclopentadienyl)ruthenium", "adsorbate_formula": "C10H10Ru", "surface": "α-cristobalite SiO₂(101) with 4.9 single silanols per nm²", "series": ["Adsorption of compounds of Ru on α-cristobalite SiO₂(101) with 4.9 single silanols per nm², changing the ligands", "Adsorption of the compounds MCp2 on α-cristobalite SiO₂(101) with 4.9 single silanols per nm², changing the central atom M", "Adsorption of RuCp2 on hydroxylated crystalline oxides, changing the oxide", "Adsorption of RuCp2 on hydroxylated SiO₂, changing its form and face", "Adsorption of RuCp2 on the metals, nitrides and oxides that meet in selective deposition, changing the surface", "Adsorption of RuCp2 on α-cristobalite SiO₂(101), changing how the surface is ended"], "definition": "The energy of the slab with one adsorbate, less those of the relaxed clean slab and the free adsorbate, so that a negative one means binding. It has no zero-point, thermal or spin–orbit term.", "method": "Plane-wave PAW DFT, with a dipole correction and Gaussian smearing of 0.01 eV, extrapolated to none. r²SCAN+rVV10 relaxed the slabs at a cutoff of 570 eV with the Γ point. rev-vdW-DF2, RPBE-D3, HSE06-D3 and ωB97M-V are self-consistent single points on those structures, at 510 eV (570 for ωB97M-V). D3 is the dftd3 library's, with zero damping for RPBE and Becke–Johnson damping for HSE06. The free adsorbate is in a box, at Γ, relaxed from a conformer that the learned potential OrbMol chose. The DFT code's cutoffs are the middle of a smooth edge, and its single points have its search for lower electronic states. The slab's runs have no spin, and that with the adsorbate was tested for a magnetic state.", "slab": "The slab was cut from the bulk crystal, with two sheets of tetrahedra. Its lowest layers are held at the bulk's places, and their cut bonds are capped with H. Its top was annealed with the learned potential PET-MAD-S 1.6, and r²SCAN+rVV10 then chose among several forms. Its cell has 64 O, 32 Si and 16 H, and one adsorbate on one side, which is 0.61 per nm².", "search": "The learned potential PET-MAD with D3 and another learned potential proposed poses from 240 starts and 48 further moves. DFT took a few steps in 14 trials, and went on to relax 4. The search was for the whole molecule, and didn't look for its reactions, whose products may lie much lower. A further search with PET-MAD, from 80 more starts, let the molecule's ligands slip on its metal, and DFT's trials include its best whole poses. Starts were put in contact, so a barrier may lie between the gas and a structure here.", "known_errors": "Against 14 measured energies of small molecules on hydroxylated silica, r²SCAN+rVV10 failed our check. It missed them by 0.51 eV on average (95% of their mean), mostly binding too strongly, and changes between like cases by 0.30 eV (326%). The other methods' errors in the energies were 83% in rev-vdW-DF2, 78% in RPBE-D3, 101% in HSE06-D3 and 93% in ωB97M-V. All but one of those cases set a powder against the best site of a small patch of glass, which has deep hollows and strained Si. They leave out additions across a Si–O bond, by a rule made after the first results. On quartz, the one crystal, r²SCAN+rVV10's error was 5%. None of those adsorbates had Ru. In 76 adsorptions of molecules on silicon and, less often, its oxide and nitride, mostly weak ones, the mean differences from our values corrected to CCSD(T) were 8% (0.05 eV) for r²SCAN+rVV10, 10% for rev-vdW-DF2, 12% for ωB97M-V, 15% for RPBE-D3 and 17% for HSE06-D3. In 70 random cases, two searches that were at least as thorough as this one differed by over 0.05 eV in five (by up to 1.2 eV, or about 50%), and in a sixth only one of them found a minimum with the molecule whole. So a lower structure is missed in a few per cent or more. In 25 cases, 1.3 to 2 times the area moved the energy by 0.02 eV on average (1%), and 0.19 at most. In 27 cases on nine crystalline faces, a slab half as thick again moved it by 0.01 eV on average (1%) and 0.08 at most, but on rutile TiO₂(110) the thickness moved it by up to 0.3 eV (12%).", "adsorption_energy_eV": {"r²SCAN+rVV10": -0.81, "rev-vdW-DF2": -0.69, "RPBE-D3": -0.73, "HSE06-D3": -0.86, "ωB97M-V": -0.85}, "agreement": "The 5 functionals agree on the sign. They span 0.17 eV, or 21% of r²SCAN+rVV10's value.", "log10_of_the_desorption_rate_per_s": {"about": "Only an estimate, which takes the binding energy for the barrier. Its prefactor of 1e16 per second is assumed, and could be off by two or three powers of ten. Each 0.1 eV of error in the energy is about another, and r²SCAN+rVV10 mostly binds too strongly, so the true rate is probably higher, and may lie outside the range. A reaction may come first.", "150 °C": {"r²SCAN+rVV10": 6, "range_over_the_functionals": [6, 8]}, "300 °C": {"r²SCAN+rVV10": 9, "range_over_the_functionals": [8, 10]}}, "in_r²SCAN+rVV10": {"geometry": {"about": "A bond here is a distance within 0.4 Å of the sum of two covalent radii, or 0.3 Å with H.", "binding": "No atom of it is within bonding distance of the surface, and it has no ordinary hydrogen bond.", "pair_that_comes_nearest_to_a_bond_ang": {"adsorbate Ru to surface H": 2.58}, "height_of_its_lowest_C_over_the_outermost_O_ang": 0.85, "its_most_changed_bonds_free_and_adsorbed_ang": {"Ru–C": [[2.178, 2.198], [2.177, 2.193], [2.178, 2.192], [2.177, 2.186]]}, "largest_move_in_the_slab_but_for_H_ang": {"O": 0.26}, "shortest_distance_to_its_periodic_images_ang": 8.62}, "parts_of_the_energy_eV": {"straining_the_slab": 0.15, "straining_the_adsorbate": 0.03, "joining_the_two_in_those_shapes": -0.99}, "rVV10's_term_within_the_whole_eV": -0.42, "bader_charges_e": {"net_on_the_adsorbate's_atoms": 0.06}, "dipole_of_the_free_adsorbate_debye": 0.0, "shift_of_the_vacuum_level_on_adsorption_eV": -0.46, "other_relaxed_structures": [{"binding": "No atom of it is within bonding distance of the surface, and it has no ordinary hydrogen bond.", "energy_from_the_same_zero_eV": -0.76}], "structure": {"about": "In Å, from the slab's nearest atom, with z along the outward normal.", "cell_ang": [[12.857, 0.0, 0.0], [-2.052, 12.692, 0.0], [0.0, 0.0, 29.0]], "adsorbate": ["Ru -0.48 -1.59 1.98", "C -2.49 -0.86 2.45", "C -2.42 -2.26 2.70", "C -2.13 -2.93 1.47", "C -2.01 -1.93 0.45", "C -2.24 -0.65 1.06", "H -2.70 -0.09 3.18", "H -2.56 -2.74 3.66", "H -2.00 -3.99 1.33", "H -1.82 -2.11 -0.59", "H -2.26 0.30 0.55", "C 1.03 -2.20 3.42", "C 1.03 -0.77 3.31", "C 1.38 -0.43 1.97", "C 1.58 -1.65 1.24", "C 1.36 -2.74 2.14", "H 0.80 -2.77 4.30", "H 0.83 -0.08 4.11", "H 1.52 0.56 1.58", "H 1.87 -1.73 0.21", "H 1.44 -3.78 1.89"], "nearest_atoms_of_the_slab": ["H 0.00 0.00 0.00", "O -1.73 -5.74 -0.44", "O -1.38 -0.67 -2.64", "H 3.91 -0.25 -0.28", "O 0.96 -1.62 -2.25", "O 4.09 -2.74 -0.76", "H -4.61 -2.54 0.22", "O 0.20 0.52 -0.80", "O -2.74 -4.12 -2.20", "O -3.88 -0.72 -1.79", "O -0.16 -4.00 -1.76", "O 3.82 0.71 -0.36", "Si 0.12 -0.24 -2.23", "Si -1.42 -5.00 -1.86", "O -2.66 1.57 -2.38", "Si -2.84 0.01 -2.78", "H -1.48 -6.67 -0.37", "H 0.24 2.90 -0.33", "H 4.96 -2.83 -0.35", "H -4.20 -5.89 -0.38", "Si 0.87 -3.17 -2.70", "O 2.35 -3.78 -2.48", "H -2.36 3.62 -0.49", "O -5.38 -2.36 -0.33", "Si -5.13 -1.74 -1.81", "Si 3.90 -3.42 -2.23", "O -3.28 3.63 -0.80"]}}, "orbital_levels_from_the_vacuum_eV": {"about": "A thin slab's edges differ from a thick crystal's, and may be those of either face. An empty level within 1.2 eV of the vacuum is left out.", "r²SCAN+rVV10": {"clean_slab_over_the_whole_zone": {"highest_filled": -8.31, "lowest_empty": -1.59}, "free_adsorbate": {"highest_filled": -4.82}, "with_the_adsorbate_on_the_mesh": {"highest_filled": -5.08, "shares_of_those_on_the_adsorbate": [0.99]}}, "HSE06": {"clean_slab_over_the_whole_zone": {"highest_filled": -9.17, "lowest_empty": -1.4}, "free_adsorbate": {"highest_filled": -5.63}, "with_the_adsorbate_on_the_mesh": {"highest_filled": -5.84, "shares_of_those_on_the_adsorbate": [0.99]}}}, "runs_below": "They are those on the slab with its adsorbate, and any that ran out of memory. The references' had like inputs, and are left out with their warnings. The first steps were stopped after six on purpose, which the DFT code can call a failure.", "run_times": ["relaxations with a learned potential, and not DFT (133 atoms): 55 s on one shared H100.", "search for poses with the learned potential PET-MAD-S 1.6.0 and D3, 2 runs (133 atoms): 1,173 to 1,627 s each on 16 vCPUs (AMD EPYC, Intel Xeon).", "r²SCAN+rVV10 first steps from several poses in the DFT code, 4 runs (133 atoms): 282 to 520 s each on 8 vCPUs (AMD EPYC).", "r²SCAN+rVV10 relaxation, 6 runs (133 atoms): 56 to 568 s each on 8 vCPUs (AMD EPYC).", "run in the DFT code that needed more memory, 2 runs: 157 to 194 s each on 8 vCPUs (AMD EPYC).", "r²SCAN+rVV10 single point, 2 runs (133 atoms): 104 to 148 s each on 16 vCPUs (AMD EPYC).", "rev-vdW-DF2 and RPBE single points (133 atoms): 74 s on 8 vCPUs (AMD EPYC).", "HSE06 single point (133 atoms): 16 s on one H200.", "ωB97M-V single point (133 atoms): 23 s on one H200."]}